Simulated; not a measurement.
{"material": "amorphous SiO₂/largely crystalline HfO₂ with an oxide layer of 50% Ta and 50% W, at 3.6×10¹⁴ cations/cm²", "family": "thinner and thicker dipole layers between amorphous silica and largely crystalline hafnia", "design": {"dopant": "W", "codopant": "Ta", "share": 50, "cations": 4}, "added_cations_1e14_per_cm2": {"Ta": 1.81, "W": 1.81}, "method": "Learned potentials made this structure. NEP89 quenched the two films, and PET-MAD relaxed them, and then, with every mass set to 25 u, melted the middle of the stack at 5000 K, held it at 3200 K for 4.5 ps, cooled it to 1400 K in 9 ps and then to 100 K, and relaxed it. r²SCAN at 500 eV (PAW, Γ point, dipole correction) then relaxed it for up to 12 steps, towards 0.12 eV/Å. Atoms tagged 0 stayed where the potentials put them, and those tagged 2 moved as one body. The undoped stacks' and crystalline oxides' values were calculated beforehand in the DFT code, with the same PAW files. A threshold shift is the vacuum step of a blank, which is the same stack with a layer of HfO₂, less this stack's. The blank's layer has as many cations as this one. What HSE06 adds to the blank is taken from a blank with eight. No cell was tested for whether bonds still join the silica to the hafnia.", "check_against_measurements": "At this dose the method failed its check. With La, Al and Y, mean shifts from the blank were 0.165 V off, where predicting no shift gives 0.166, though the three came out in the measured order. From the stack with no layer, which wasn't the check's zero, they were 0.05 V off. The measured values were interpolated or scaled from other doses, and the other elements and quantities are unchecked at this one. Measured with Ta alone, in other stacks: about +0.1 V from a cap of unknown dose (Sato et al., VLSI Symposium 2008). No measured shift was compared for W.", "limits": "There is no silicon channel, gate metal or fixed charge, and the layer was put at the interface by hand. The potentials have no explicit long-range electrostatics. PET-MAD's energies favour large dipoles more than r²SCAN's do, so it probably exaggerates differences between layers. The slab's free faces can set its gap. The melt's height is fixed by an assumed volume for each oxide, which the added thickness mostly repeats.", "note": "This is one small glass. Its step scatters from glass to glass by 0.6 to 1.2 V, depending on the layer, so only the mean of many is a prediction. A state's shares are as the DFT code divides it among the atoms, and another division would give other shares.", "zero_of_the_shifts": "The blank only adds HfO₂ to HfO₂, which should shift nothing, yet its vacuum step lies 0.21 ± 0.05 V from that of the stack with no layer, for an unknown cause. So the zero of these shifts is unsure by about that much, and those from the blank were mostly more negative than the measured ones. This layer's mean shift is negative from the blank and positive from the stack with no layer, so the calculation doesn't show which way it moves a threshold.", "threshold_shift_of_all_cells_V": {"mean": -0.165, "standard_error": 0.078, "cells": 126, "mean_from_the_stack_with_no_layer": 0.047}, "r2SCAN": {"vacuum_step_hafnia_less_silica_eV": -1.927, "slab_gap_eV": 3.267, "highest_filled_state_shares": {"O": 0.95, "Si": 0.0, "Hf": 0.05, "Ta": 0.0, "W": 0.0}, "lowest_empty_state_shares": {"O": 0.4, "Si": 0.0, "Hf": 0.1, "Ta": 0.0, "W": 0.5}, "threshold_shift_V": 0.514, "largest_force_left_eV_per_angstrom": 0.08, "dopants": {"Ta": {"effective_coordination_number": 4.31, "oxygen_bond_angstrom": 1.875, "share_of_its_oxygens_on_Si": 0.12, "share_of_its_oxygens_on_Hf": 0.75}, "W": {"effective_coordination_number": 4.38, "oxygen_bond_angstrom": 1.827, "share_of_its_oxygens_on_Si": 0.11, "share_of_its_oxygens_on_Hf": 0.56}}, "Si_O_Si_bridges": 44, "oxygens_on_one_Si": 8, "O_O_bonds": 0}, "structure_from_the_learned_potentials": {"cell_angstrom": [10.5, 10.5, 28.0], "elements": "O O O O O Si Si Si Si O Si Si O O O O O O O O Si Si O O Si Si O O O O Si O O Si Si O O Si O O Si Si Si Si O Si O O O O O O Si Si O O O Si O O O O O Si O O O O O Si O O Hf O Hf Hf Hf Hf O O O O O O O O O O O Hf O O O O O O O O O O O O O O Hf Hf Hf O O O O O Hf Hf Hf O O O O O Hf Hf Hf Hf Hf Hf O Hf O Hf Hf O O O O O Hf Hf O O Hf O O O O O O O Ta O O O O O W O O Ta W", "tags": "011010011110010011100101011000111100001111111011100001110000000000111001221111211121211221222121121212211212212121211212122122221122111121222112111111111111111", "positions_angstrom": [[1.5, 6.109, 8.395], [0.13, 2.544, 10.933], [0.711, 10.382, 11.289], [9.453, 1.032, 5.068], [10.108, 8.22, 12.382], [4.208, 8.184, 6.073], [9.647, 2.476, 5.863], [8.479, 7.9, 12.612], [0.789, 8.765, 11.359], [3.773, 9.568, 10.346], [6.819, 4.453, 9.26], [3.072, 6.487, 8.262], [7.533, 4.379, 7.764], [8.124, 7.313, 14.088], [8.498, 3.562, 5.45], [2.8, 2.696, 7.387], [1.879, 1.374, 9.481], [10.011, 5.127, 11.738], [4.86, 7.504, 11.64], [9.347, 2.106, 7.426], [7.524, 4.675, 6.178], [8.868, 5.635, 10.76], [7.769, 8.031, 7.507], [1.664, 4.222, 12.334], [6.704, 9.218, 7.537], [0.196, 6.986, 8.75], [8.05, 6.794, 11.504], [3.265, 4.152, 5.303], [8.193, 6.123, 5.794], [9.105, 8.671, 5.267], [0.172, 3.706, 12.04], [3.726, 2.788, 11.47], [9.581, 0.655, 9.488], [5.26, 3.335, 11.439], [9.963, 10.041, 5.58], [0.976, 9.902, 5.06], [5.645, 8.907, 6.352], [2.952, 1.328, 8.252], [5.969, 0.593, 10.648], [2.114, 8.106, 16.862], [4.944, 6.214, 10.656], [3.84, 8.79, 11.774], [0.466, 1.11, 10.254], [2.803, 3.172, 12.748], [9.509, 6.136, 9.389], [2.338, 2.895, 5.831], [5.928, 2.531, 12.75], [3.582, 6.426, 9.796], [6.091, 5.912, 9.504], [3.351, 7.867, 7.426], [0.69, 3.065, 5.698], [9.98, 10.101, 7.202], [4.397, 5.188, 5.941], [5.04, 10.277, 9.639], [5.904, 9.113, 8.929], [5.108, 4.958, 11.694], [5.934, 4.643, 5.738], [2.359, 10.478, 5.675], [3.961, 5.355, 7.51], [3.424, 9.337, 5.253], [2.252, 0.192, 7.307], [2.692, 1.472, 5.081], [4.458, 0.77, 8.516], [8.807, 7.499, 6.4], [10.143, 7.243, 7.263], [4.354, 6.725, 5.326], [0.589, 8.148, 9.842], [7.997, 4.348, 10.366], [5.824, 3.282, 9.874], [9.003, 0.622, 7.983], [7.481, 0.161, 7.554], [2.256, 8.37, 12.006], [4.029, 5.007, 22.511], [5.179, 3.256, 22.936], [8.227, 8.782, 18.84], [1.981, 1.053, 15.076], [5.599, 2.286, 15.049], [0.56, 1.324, 18.578], [10.429, 3.266, 22.94], [4.385, 8.553, 18.346], [7.256, 5.495, 17.205], [1.331, 3.166, 19.241], [2.737, 3.264, 22.887], [4.606, 5.626, 18.379], [5.5, 5.008, 21.122], [3.661, 3.923, 13.936], [9.307, 7.143, 18.264], [5.499, 8.509, 21.119], [10.426, 10.265, 22.935], [6.385, 0.212, 12.512], [7.984, 10.263, 22.885], [8.026, 8.513, 20.928], [5.5, 1.511, 21.117], [7.288, 8.318, 17.024], [2.734, 10.261, 22.882], [9.351, 2.165, 17.617], [4.011, 3.199, 18.682], [2.778, 1.516, 20.927], [10.126, 0.675, 14.555], [2.777, 8.515, 20.923], [8.424, 1.104, 12.292], [5.176, 10.26, 22.932], [5.174, 6.758, 22.934], [2.563, 4.905, 16.732], [8.546, 7.025, 15.95], [1.365, 10.266, 21.409], [2.508, 8.472, 18.806], [8.028, 5.012, 20.93], [10.425, 6.762, 22.936], [4.774, 6.71, 15.8], [7.983, 6.766, 22.885], [3.959, 1.354, 15.263], [6.618, 3.26, 21.41], [7.676, 1.451, 18.595], [1.368, 3.266, 21.411], [9.88, 4.532, 17.957], [5.182, 4.077, 15.891], [8.029, 1.515, 20.929], [6.787, 10.249, 19.236], [7.986, 3.263, 22.887], [8.381, 5.479, 18.871], [4.027, 8.509, 22.508], [9.277, 8.512, 22.513], [5.607, 3.86, 17.868], [6.614, 6.759, 21.411], [9.28, 5.012, 22.514], [2.733, 6.764, 22.878], [4.032, 1.509, 22.511], [6.365, 2.007, 17.08], [2.693, 4.685, 18.783], [6.616, 10.261, 21.41], [0.249, 8.515, 21.123], [6.884, 6.953, 19.324], [7.113, 3.395, 19.216], [10.166, 8.098, 15.611], [0.732, 3.034, 15.723], [9.281, 1.515, 22.514], [5.576, 7.218, 17.617], [0.25, 1.518, 21.124], [2.778, 5.01, 20.925], [1.363, 6.764, 21.407], [9.297, 10.486, 18.708], [1.458, 10.135, 19.32], [0.249, 5.014, 21.121], [7.08, 0.941, 14.448], [9.829, 3.129, 13.317], [2.03, 1.89, 13.292], [1.826, 6.651, 19.267], [1.46, 8.036, 15.189], [8.305, 2.96, 15.345], [1.99, 9.652, 14.52], [1.503, 0.907, 16.999], [9.602, 5.324, 15.518], [2.306, 6.494, 14.446], [9.736, 3.699, 16.305], [4.614, 9.774, 12.812], [7.538, 9.163, 12.384], [3.608, 5.336, 15.295], [8.848, 1.658, 13.901]]}, "structure_after_r2SCAN": {"cell_angstrom": [10.5, 10.5, 28.0], "elements": "O O O O O Si Si Si Si O Si Si O O O O O O O O Si Si O O Si Si O O O O Si O O Si Si O O Si O O Si Si Si Si O Si O O O O O O Si Si O O O Si O O O O O Si O O O O O Si O O Hf O Hf Hf Hf Hf O O O O O O O O O O O Hf O O O O O O O O O O O O O O Hf Hf Hf O O O O O Hf Hf Hf O O O O O Hf Hf Hf Hf Hf Hf O Hf O Hf Hf O O O O O Hf Hf O O Hf O O O O O O O Ta O O O O O W O O Ta W", "tags": "011010011110010011100101011000111100001111111011100001110000000000111001221111211121211221222121121212211212212121211212122122221122111121222112111111111111111", "positions_angstrom": [[1.5, 6.109, 8.395], [0.171, 2.547, 10.897], [0.775, 10.397, 11.29], [9.453, 1.032, 5.068], [10.194, 8.198, 12.296], [4.208, 8.184, 6.073], [9.647, 2.476, 5.863], [8.604, 7.876, 12.623], [0.886, 8.784, 11.328], [3.827, 9.601, 10.378], [6.894, 4.462, 9.273], [3.072, 6.487, 8.262], [7.533, 4.379, 7.764], [8.38, 7.33, 14.141], [8.498, 3.562, 5.45], [2.8, 2.696, 7.387], [1.903, 1.375, 9.483], [10.124, 5.086, 11.757], [4.91, 7.492, 11.628], [9.347, 2.106, 7.426], [7.524, 4.675, 6.178], [8.963, 5.626, 10.81], [7.769, 8.031, 7.507], [1.844, 4.165, 12.245], [6.704, 9.218, 7.537], [0.235, 7.039, 8.747], [8.102, 6.701, 11.628], [3.265, 4.152, 5.303], [8.193, 6.123, 5.794], [9.105, 8.671, 5.267], [0.33, 3.681, 12.014], [3.933, 2.701, 11.538], [9.602, 0.643, 9.484], [5.434, 3.318, 11.474], [9.963, 10.041, 5.58], [0.976, 9.902, 5.06], [5.645, 8.907, 6.352], [2.952, 1.328, 8.252], [6.067, 0.574, 10.632], [2.487, 8.124, 16.907], [4.98, 6.194, 10.652], [3.93, 8.8, 11.785], [0.49, 1.101, 10.241], [2.984, 3.16, 12.768], [9.554, 6.26, 9.478], [2.338, 2.895, 5.831], [6.18, 2.535, 12.764], [3.615, 6.408, 9.792], [6.143, 5.904, 9.518], [3.351, 7.867, 7.426], [0.69, 3.065, 5.698], [9.98, 10.101, 7.202], [4.397, 5.188, 5.941], [5.078, 10.297, 9.638], [5.907, 9.109, 8.928], [5.184, 4.94, 11.698], [5.934, 4.643, 5.738], [2.359, 10.478, 5.675], [3.961, 5.355, 7.51], [3.424, 9.337, 5.253], [2.252, 0.192, 7.307], [2.692, 1.472, 5.081], [4.458, 0.77, 8.516], [8.807, 7.499, 6.4], [10.143, 7.243, 7.263], [4.354, 6.725, 5.326], [0.725, 8.211, 9.792], [8.106, 4.359, 10.343], [5.95, 3.264, 9.9], [9.003, 0.622, 7.983], [7.481, 0.161, 7.554], [2.336, 8.4, 12.038], [4.544, 4.943, 22.539], [5.694, 3.192, 22.963], [8.697, 8.701, 18.86], [2.399, 1.059, 15.117], [6.044, 2.198, 15.144], [0.988, 1.261, 18.626], [10.944, 3.202, 22.967], [4.839, 8.482, 18.363], [7.659, 5.404, 17.246], [1.781, 3.116, 19.27], [3.252, 3.2, 22.914], [5.06, 5.568, 18.424], [6.015, 4.943, 21.15], [3.806, 3.947, 13.953], [9.764, 7.059, 18.28], [6.014, 8.445, 21.147], [10.941, 10.201, 22.962], [6.526, 0.197, 12.484], [8.499, 10.199, 22.913], [8.541, 8.449, 20.956], [6.015, 1.446, 21.144], [7.736, 8.246, 17.057], [3.249, 10.197, 22.91], [9.75, 2.083, 17.628], [4.451, 3.145, 18.676], [3.293, 1.452, 20.955], [10.374, 0.53, 14.508], [3.292, 8.45, 20.95], [8.661, 1.023, 12.259], [5.691, 10.196, 22.96], [5.689, 6.694, 22.962], [2.958, 4.892, 16.767], [8.944, 6.962, 15.931], [1.88, 10.202, 21.437], [2.972, 8.426, 18.837], [8.542, 4.948, 20.958], [10.94, 6.698, 22.963], [5.218, 6.652, 15.834], [8.497, 6.702, 22.913], [4.363, 1.324, 15.27], [7.133, 3.196, 21.438], [8.111, 1.383, 18.632], [1.883, 3.202, 21.439], [10.284, 4.446, 17.903], [5.551, 4.006, 15.893], [8.544, 1.451, 20.956], [7.263, 10.17, 19.269], [8.501, 3.199, 22.914], [8.832, 5.404, 18.884], [4.542, 8.445, 22.536], [9.792, 8.448, 22.541], [6.049, 3.818, 17.881], [7.129, 6.695, 21.438], [9.795, 4.948, 22.542], [3.248, 6.7, 22.906], [4.547, 1.445, 22.538], [6.768, 1.932, 17.133], [3.143, 4.635, 18.804], [7.13, 10.197, 21.437], [0.764, 8.45, 21.151], [7.363, 6.891, 19.351], [7.554, 3.33, 19.244], [10.566, 8.001, 15.572], [1.098, 2.973, 15.712], [9.796, 1.451, 22.542], [6.02, 7.153, 17.628], [0.765, 1.454, 21.151], [3.293, 4.945, 20.953], [1.878, 6.699, 21.434], [9.76, 10.41, 18.745], [1.946, 10.102, 19.343], [0.763, 4.95, 21.149], [7.362, 0.815, 14.419], [10.098, 3.055, 13.34], [2.237, 1.877, 13.346], [2.304, 6.6, 19.301], [1.875, 8.046, 15.215], [8.607, 2.819, 15.366], [2.391, 9.672, 14.561], [1.882, 0.88, 17.019], [9.903, 5.211, 15.465], [2.753, 6.533, 14.495], [10.074, 3.597, 16.273], [4.766, 9.767, 12.802], [7.636, 9.121, 12.399], [3.998, 5.302, 15.321], [9.132, 1.549, 13.859]]}, "run_times": ["melt and quench of 2 cells with the learned potential PET-MAD, 64 runs (159 atoms): 2,509 to 5,052 s each on 4 vCPUs (AMD EPYC, Intel Xeon).", "r²SCAN relaxation, 128 runs (159 atoms): 104 to 680 s each on 16 vCPUs (AMD EPYC, Intel Xeon).", "HSE06 single point, 4 runs (159 atoms): 399 to 726 s each on 16 vCPUs (AMD EPYC)."]}